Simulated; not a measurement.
{"formula": "Li4P2S6", "space_group": "P-3m1", "property": "orbital make-up of the electronic states", "method": {"name": "r²SCAN, with Löwdin's projections of the states", "program": "our DFT code", "known_error": "In our tests on 61 crystals, our DFT code and VASP agreed within 0.05 eV on a centre and 1 point on a share nine times in ten, but another choice of orbitals often changes a share by 10 to 60% of itself, and typically moves a centre by 0.1 eV, or by 0.3 for an early metal's d and 0.7 for a metal's p."}, "notes": ["Our DFT code projects the states on free atoms' orbitals, made orthogonal by Löwdin's method, and our own script averages over energy, so counts and shares are approximate.", "A shell's centre is the mean energy of the middle 80% of its filled states, over all its element's atoms, and its marks are the means around their 10% and 90% points. Its count includes its share of the bonds, so a formally empty shell has one too.", "Energies are from the valence-band top, and states are counted down to −17 eV. A shell may have gaps between its marks, so its centre is a mean and needn't be a level. Weight in a distant band can pull a mark far out, and the centre too.", "The shares of the highest filled and the lowest empty state are means over any states that are degenerate with them. Those within 0.3 eV can differ, since a flatter band nearby can outweigh that state.", "The remaining notes are on the crystal's structure and ground state.", "The gap in r²SCAN is typically 20 to 30% too narrow, by our tests."], "caution": "Some of these results are doubtful; see the notes after them.", "structure": {"cell": {"a": 10.54, "c": 6.609}, "sites": [["Li", "6g", 0.3332, 0, 0], ["Li", "6h", 0.3334, 0, 0.5], ["P", "2c", 0, 0, 0.1697], ["P", "2d", "1/3", "2/3", 0.3238], ["P", "2d", "1/3", "2/3", 0.6652], ["S", "6i", 0.1082, 0.8918, 0.2412], ["S", "6i", 0.2253, 0.7747, 0.739], ["S", "6i", 0.4416, 0.5584, 0.2532]], "relaxed_in": "r²SCAN", "starting_structure": "a measured one from the Crystallography Open Database"}, "values": {"filled_shells": {"P 3p": {"electrons_per_atom": 2.9, "centre_eV": null, "lower_mark_eV": null, "upper_mark_eV": -2.8}, "S 3p": {"electrons_per_atom": 4.8, "centre_eV": -2.29, "lower_mark_eV": -5.6, "upper_mark_eV": -0.6}}, "shares_within_0.3_eV_of_the_valence_band_top_percent": {"S 3p": 98, "the rest": 1}, "shares_within_0.3_eV_of_the_conduction_band_bottom_percent": {"S 3p": 39, "P 3p": 18, "the rest": 43}, "shares_of_the_highest_filled_state_percent": {"S 3p": 100}, "shares_of_the_lowest_empty_state_percent": {"S 3p": 35, "P 3p": 19, "the rest": 46}}, "ground_state": {"method": "r²SCAN", "program": "our DFT code", "energy_above_hull_meV_per_atom": 0, "magnetic_order": "none"}, "notes_on_the_results": {"notes": ["Part of P 3p lies far down, among the s bands, which pull its lower mark down to −12.9 eV, and can pull its centre too, which comes out at −7.05 eV, so neither is given as a value.", "The rest of the states lies in shells that aren't named, such as most elements' outer s, or in no orbital, as between the atoms. At the conduction-band bottom it is so large that the named shells are a poor description. Most metals' empty p shells aren't projected on, so their neighbours' counts and shares take in part of that weight.", "The remaining notes are on the crystal's structure and ground state.", "The crystal's relaxation began in space group P321 with 36 atoms in the primitive cell, and ended within 0.03 Å of the higher symmetry of space group P-3m1.", "Learned potentials relaxed some other structures of this formula and put them higher, and DFT didn't calculate them, so one may still be lower."]}, "run_times": {"this_property": ["Our DFT code, r²SCAN single point with density of states (36 atoms, 36 k-points, 324-point k-mesh for the density of states): 35 s on 16 vCPUs (AMD EPYC)."]}}